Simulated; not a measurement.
{"formula": "Ag2NiInF8", "space_group": "P2/m", "property": "phonon spectrum", "method": {"name": "harmonic phonons by finite displacements in r²SCAN+U", "program": "The DFT code for the forces and phonopy 4.13 for the interpolation, with our own scripts for the force constants and sums", "known_error": "In our tests on crystals that r²SCAN makes magnetic metals, the highest optical frequency at Γ, without any longitudinal shift, was typically 4% from the measured one and at worst 19% (12 crystals), but it gave a stable ferromagnet (hcp Co) a large imaginary mode in two programs."}, "notes": ["The force constants are from frozen waves at 8 distinct wavevectors, on a superlattice that is at least 10 Å across. The softest waves were calculated again with more k-points.", "The electrons are smeared by 0.15 eV, which weakens any anomaly that comes from the Fermi surface.", "The sums over the modes are given whether or not the crystal survives to each temperature, and leave out anharmonicity, thermal expansion, the electrons' part and the spins' part.", "The forces are those of its calculated ferrimagnetic order at 0 K.", "The k-points can move a metal's low modes far: in our tests a denser mesh raised one by half in one metal, and made a large imaginary one real in another.", "An instability that the Fermi surface causes between the calculated wavevectors could be missed, as could a weak one to a uniform strain.", "The Debye temperature is that of a Debye spectrum with the same mean frequency, and can lie far from the usual one, which rests on the sound waves.", "The dispersion's lines are in the reciprocal axes of the conventional cell, and run from Γ up to the wave that doubles the primitive cell. A point with * is interpolated, which is least sure for the lowest branches, and can make a real mode imaginary.", "Wavevectors q are in the reciprocal axes of the conventional cell.", "The remaining notes are on the crystal's structure and ground state.", "r²SCAN+U can choose the wrong magnetic order, or give one to a crystal that really has none."], "caution": "Some of these results are doubtful; see the notes after them.", "structure": {"cell": {"a": 5.146, "b": 6.497, "c": 5.175, "beta": 93.87}, "sites": [["Ag", "2i", 0, 0.2341, 0], ["Ni", "1g", 0.5, 0, 0.5], ["In", "1h", 0.5, 0.5, 0.5], ["F", "2m", 0.2554, 0, 0.1965], ["F", "2n", 0.2282, 0.5, 0.1782], ["F", "4o", 0.3074, 0.246, 0.6474]], "relaxed_in": "r²SCAN+U (U = 2.4 eV on Ni)", "starting_structure": "a calculated one from the Alexandria database"}, "values": {"has_imaginary_modes": false, "highest_frequency_cm-1": 484, "optical_frequencies_at_gamma_cm-1": [55, 61, 75, 83, 91, 114, 124, 128, 148, 150, 153, 165, 167, 180, 186, 190, 204, 243, 264, 268, 304, 315, 318, 334, 335, 335, 361, 387, 405, 447, 450, 453, 481], "frequencies_at_zone_boundary_cm-1": {"q = (1/2, 0, 1/2)": [22, 22, 46, 55, 56, 57, 83, 88, 112, 114, 143, 145, 154, 161, 170, 170, 172, 177, 194, 199, 245, 269, 284, 307, 321, 323, 324, 331, 338, 356, 387, 412, 439, 450, 451, 477], "q = (0, 1/2, 0)": [27, 42, 53, 64, 72, 92, 94, 101, 109, 119, 124, 130, 131, 145, 175, 183, 192, 199, 200, 233, 254, 255, 263, 268, 274, 291, 330, 342, 362, 385, 386, 397, 445, 447, 464, 484], "q = (1/2, 1/2, 1/2)": [43, 54, 60, 64, 69, 83, 89, 95, 103, 117, 122, 127, 140, 162, 168, 170, 186, 188, 217, 238, 256, 273, 274, 276, 281, 292, 323, 332, 371, 384, 389, 396, 439, 447, 460, 476], "q = (0, 1/2, 1/2)": [44, 53, 65, 68, 77, 78, 81, 87, 113, 113, 131, 154, 159, 169, 177, 182, 186, 187, 197, 217, 251, 259, 275, 278, 285, 291, 320, 327, 363, 385, 386, 408, 429, 452, 462, 477], "q = (1/2, 1/2, 0)": [46, 54, 64, 70, 71, 80, 80, 90, 111, 117, 125, 154, 158, 163, 183, 188, 188, 189, 197, 218, 253, 259, 276, 276, 280, 293, 322, 326, 367, 378, 388, 408, 430, 452, 458, 478], "q = (1/2, 0, 0)": [48, 52, 59, 63, 73, 81, 82, 93, 94, 98, 102, 126, 136, 139, 156, 172, 198, 209, 216, 219, 243, 253, 267, 297, 306, 321, 326, 331, 336, 365, 392, 411, 430, 452, 461, 478], "q = (0, 0, 1/2)": [51, 59, 66, 68, 71, 74, 81, 89, 92, 93, 96, 111, 142, 145, 162, 177, 198, 198, 219, 222, 245, 253, 272, 294, 306, 318, 325, 332, 334, 372, 391, 406, 432, 454, 461, 477]}, "dispersion_cm-1": {"(ζ, 0, 0)": {"ζ = 0": [0, 0, 0, 55, 61, 75, 83, 91, 114, 124, 128, 148, 150, 153, 165, 167, 180, 186, 190, 204, 243, 264, 268, 304, 315, 318, 334, 335, 335, 361, 387, 405, 447, 450, 453, 481], "ζ = 1/4*": [26, 33, 41, 67, 73, 77, 80, 85, 104, 110, 119, 126, 139, 154, 161, 175, 191, 201, 202, 208, 243, 262, 263, 304, 314, 320, 322, 333, 335, 361, 393, 407, 439, 453, 454, 481], "ζ = 1/2": [48, 52, 59, 63, 73, 81, 82, 93, 94, 98, 102, 126, 136, 139, 156, 172, 198, 209, 216, 219, 243, 253, 267, 297, 306, 321, 326, 331, 336, 365, 392, 411, 430, 452, 461, 478]}, "(0, ζ, 0)": {"ζ = 0": [0, 0, 0, 55, 61, 75, 83, 91, 114, 124, 128, 148, 150, 153, 165, 167, 180, 186, 190, 204, 243, 264, 268, 304, 315, 318, 334, 335, 335, 361, 387, 405, 447, 450, 453, 481], "ζ = 1/4*": [12, 29, 51, 59, 66, 81, 94, 110, 113, 115, 117, 130, 136, 154, 169, 178, 187, 189, 201, 223, 251, 253, 261, 277, 303, 304, 331, 341, 347, 376, 391, 399, 446, 449, 458, 483], "ζ = 1/2": [27, 42, 53, 64, 72, 92, 94, 101, 109, 119, 124, 130, 131, 145, 175, 183, 192, 199, 200, 233, 254, 255, 263, 268, 274, 291, 330, 342, 362, 385, 386, 397, 445, 447, 464, 484]}, "(0, 0, ζ)": {"ζ = 0": [0, 0, 0, 55, 61, 75, 83, 91, 114, 124, 128, 148, 150, 153, 165, 167, 180, 186, 190, 204, 243, 264, 268, 304, 315, 318, 334, 335, 335, 361, 387, 405, 447, 450, 453, 481], "ζ = 1/4*": [28, 36, 44, 63, 72, 77, 81, 88, 107, 110, 113, 121, 135, 151, 164, 179, 192, 200, 202, 210, 243, 262, 265, 304, 313, 318, 322, 333, 335, 364, 393, 406, 440, 453, 454, 480], "ζ = 1/2": [51, 59, 66, 68, 71, 74, 81, 89, 92, 93, 96, 111, 142, 145, 162, 177, 198, 198, 219, 222, 245, 253, 272, 294, 306, 318, 325, 332, 334, 372, 391, 406, 432, 454, 461, 477]}}, "density_of_states": {"bin_width_cm-1": 25, "percent_of_modes": [1, 4, 9, 9, 7, 6, 6, 7, 5, 3, 6, 5, 5, 6, 3, 5, 2, 4, 4, 3]}, "mean_frequency_cm-1": 226, "mean_frequency_by_element_cm-1": {"Ag": 115, "Ni": 227, "In": 172, "F": 260}, "debye_temperature_of_the_mean_frequency_K": 433, "widest_gap_cm-1": 17, "branch_groups": [{"branches": 32, "range_cm-1": [0, 412], "kinetic_energy_percent": {"F": 64, "Ag": 19}}, {"branches": 3, "range_cm-1": [429, 464], "kinetic_energy_percent": {"F": 86}}, {"branches": 1, "range_cm-1": [475, 484], "kinetic_energy_percent": {"F": 97}}], "zero_point_energy_meV_per_atom": 42.0, "vibrational_free_energy_meV_per_atom": {"50 K": 41, "100 K": 38, "200 K": 21, "298 K": -5, "600 K": -126, "1000 K": -345}, "vibrational_entropy_J_per_K_mol_atoms": {"50 K": 3.8, "100 K": 10.2, "200 K": 21.4, "298 K": 29.8, "600 K": 46.1, "1000 K": 58.6}, "isochoric_heat_capacity_J_per_K_mol_atoms": {"50 K": 6.3, "100 K": 12.6, "200 K": 19.5, "298 K": 22.1, "600 K": 24.2, "1000 K": 24.7}, "isochoric_specific_heat_at_298_K_J_per_g_K": 0.49, "mean_on_site_force_constant_N_per_m": {"Ag": 123, "Ni": 222, "In": 305, "F": 94}, "rms_displacement_along_one_axis_at_298_K_Å": {"Ag": 0.122, "Ni": 0.108, "In": 0.109, "F": 0.156}, "rms_displacement_along_one_axis_at_0_K_Å": {"Ag": 0.044, "Ni": 0.044, "In": 0.039, "F": 0.072}, "rms_displacement_by_axis_at_298_K_Å": {"Ag": {"a": 0.131, "b": 0.113, "c": 0.124}, "Ni": {"a": 0.118, "b": 0.09, "c": 0.114}, "In": {"a": 0.12, "b": 0.089, "c": 0.116}, "F": {"a": 0.173, "b": 0.126, "c": 0.167}}}, "ground_state": {"method": "r²SCAN+U", "program": "dft", "energy_above_hull_meV_per_atom": 46, "magnetic_order": "ferrimagnetic", "kind_of_order_is_decided_in_this_method": false}, "notes_on_the_results": {"notes": ["The zone's boundary is listed only where a wave doubles the cell. The softest mode there has 42% of its kinetic energy on Ag, 24% on F, 23% on In and 11% on Ni.", "It's calculated as a metal, without LO–TO splitting, so if the real crystal has a gap, the top of each band of modes may be too low.", "The remaining notes are on the crystal's structure and ground state.", "The magnetic order is undecided, since the lowest states are too close to rank with confidence.", "The ground state's Fermi level lies about 0.2 eV below a gap of about 2.1 eV, with 1 hole between them for every 12 atoms.", "The crystal comes out as a metal with its U, which suits insulators: a U favours moments, and an order of charges or orbitals that would open a gap can be missed."]}, "run_times": {"this_property": ["r²SCAN+U single point, 128 runs (spin-polarised): from 26 s (12 atoms, 384 k-points) to 5.3 min (24 atoms, 384 k-points) on 16 vCPUs, summing to 3.8 h.", "phonopy, phonon spectrum and thermal properties from given force constants (12 atoms): 2 s on 4 vCPUs (Intel Xeon).", "phonopy, phonon density of states from given force constants (12 atoms): 2 s on 4 vCPUs (Intel Xeon).", "phonopy, phonon dispersion from given force constants (12 atoms): 1 s on 4 vCPUs (Intel Xeon).", "Together these used 61 vCPU-hours."]}}